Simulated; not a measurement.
{"formula": "Mg3CdPo4", "space_group": "P-43m", "property": "Bader charges", "method": {"name": "r²SCAN+rVV10, with Bader's analysis of the density", "program": "our DFT code", "known_error": "In our tests on over 100 crystals, our DFT code's and VASP's mean charges of an element differed by 0.01 e in the median, and by about 0.3 e at most, in perchlorates, where our DFT code's match a calculation with all the electrons."}, "notes": ["A Bader charge is not an oxidation state: in a salt it's usually smaller, and in an alloy it also counts how the atoms share the space.", "Our own script averages the atoms' charges, and gives any maximum of the density on a bond between two like atoms of a non-metal or metalloid to those atoms.", "The values leave out spin–orbit coupling.", "The remaining notes are on the crystal's structure and ground state.", "Nearly all the compounds of Po from which the hull is built are copies of like elements' compounds, so a missing competing phase is likelier than usual.", "The ground state's two gaps alone don't show whether spin–orbit coupling has inverted the bands.", "Without spin–orbit coupling, the gap in r²SCAN+rVV10 of a compound of Pb, Bi or Po can be far wider than the real one, as it is in PbTe and Bi₂Te₃.", "With spin–orbit coupling a gap in r²SCAN+rVV10 is usually too narrow, unless the bands are inverted, so it needn't be nearer the real one than the gap without."], "values": {"mean_charges_e": {"Mg": 1.56, "Cd": 0.52, "Po": -1.3}, "mean_basin_volumes_Å3": {"Mg": 8.3, "Cd": 26.4, "Po": 60.5}}, "structure": {"cell": {"a": 6.646}, "sites": [["Mg", "3c", 0, 0.5, 0.5], ["Cd", "1a", 0, 0, 0], ["Po", "4e", 0.2528, 0.2528, 0.2528]], "relaxed_in": "r²SCAN+rVV10", "starting_structure": "a guess, made by putting other elements into another crystal's structure, with its cell estimated from like compounds, by learned potentials and a fit to DFT's volumes"}, "ground_state": {"method": "r²SCAN+rVV10", "program": "our DFT code", "energy_above_hull_meV_per_atom": 3, "magnetic_order": "none"}, "run_times": {"this_property": ["Our DFT code, r²SCAN+rVV10 single point with Bader charges (8 atoms, 128 k-points): 31 s on 4 vCPUs (Intel Xeon)."]}}